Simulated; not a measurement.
{"formula": "Ba2Au3GaSn4", "space_group": "P-4m2", "property": "Mössbauer parameters", "of": {"nucleus": "119Sn"}, "method": {"name": "r²SCAN", "program": "dft", "known_error": "In our tests its isomer shifts missed 27 measured ones by 0.12 mm/s on average, and its splittings were typically a quarter off, and too large for tin(II)."}, "notes": ["The parameters are for atoms at rest. Velocities are for the γ ray of 23.87 keV. The splitting has the sign of eQVzz, for the excited level's tabulated quadrupole moment Q of −132 mb (Stone, IAEA, INDC(NDS)-0833, 2021). A site's number counts its element's sites in the structure's order.", "The isomer shift is against CaSnO₃ or SnO₂, from the density at the nucleus by a straight line that is fitted to the measured shifts of 27 sites. How well it ranks similar crystals hasn't been tested.", "Spin–orbit coupling is left out, which can move the gradients at and beside Au and Sn. In our tests it moved some heavy elements' by next to nothing, and Bi's in Bi₂Se₃ by over half."], "values": {"sites": {"Sn1": {"isomer_shift_mm_per_s": 2.23, "quadrupole_splitting_mm_per_s": 1.21, "Vzz_1e21_V_per_m2": -14.6, "asymmetry": 0, "Vzz_axis": "along c"}, "Sn2": {"isomer_shift_mm_per_s": 2.23, "quadrupole_splitting_mm_per_s": 1.12, "Vzz_1e21_V_per_m2": -13.5, "asymmetry": 0, "Vzz_axis": "along c"}, "Sn3": {"isomer_shift_mm_per_s": 1.96, "quadrupole_splitting_mm_per_s": -0.35, "Vzz_1e21_V_per_m2": 4.18, "asymmetry": 0.14, "Vzz_axis": "at right angles to c"}}, "mean_isomer_shift_mm_per_s": 2.1}, "structure": {"cell": {"a": 4.831, "c": 11.302}, "sites": [["Ba", "2g", 0, 0.5, 0.244], ["Au", "1a", 0, 0, 0], ["Au", "2g", 0, 0.5, 0.6303], ["Ga", "1b", 0.5, 0.5, 0], ["Sn", "1c", 0.5, 0.5, 0.5], ["Sn", "1d", 0, 0, 0.5], ["Sn", "2g", 0, 0.5, 0.8724]], "relaxed_in": "r²SCAN", "starting_structure": "a calculated one from the Alexandria database"}, "ground_state": {"method": "r²SCAN", "program": "dft", "energy_above_hull_meV_per_atom": 0, "magnetic_order": "none"}, "notes_on_the_results": {"notes": ["At Sn3, a coarser mesh of k-points changes the quadrupole splitting by 0.02 mm/s.", "By Löwdin's projections, Sn1's valence shell holds 1.55 s and 2.76 p electrons, of which the p orbital along the axis of Vzz holds 1.06 electrons, and the two across it 0.85 each on average; Sn2's valence shell holds 1.56 s and 2.75 p electrons, of which the p orbital along the axis of Vzz holds 1.05 electrons, and the two across it 0.85 each on average; Sn3's valence shell holds 1.38 s and 2.85 p electrons, of which the p orbital along the axis of Vzz holds 0.85 electrons, and the two across it 1.00 each on average. These counts move charge from anions to cations, so they compare only between sites with like neighbours, and to about 0.03 electron. In our tests such counts followed large changes of a gradient, but not always those of about 10%. In a few test crystals an s electron was worth about +3.6 mm/s of shift, and a p electron −0.4."]}, "run_times": {"this_property": ["r²SCAN single point with electric field gradients, 2 runs (10 atoms): 18 s (726 k-points) and 27 s (1,440 k-points) on 16 vCPUs (AMD EPYC).", "r²SCAN single point (10 atoms, 384 k-points): 45 s on 4 vCPUs (AMD EPYC).", "Together these used 15 vCPU-minutes."]}}